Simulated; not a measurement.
{"formula": "Ba3Ni7Al2", "space_group": "R-3m", "property": "relaxed structure and formation energy", "method": {"name": "r²SCAN", "program": "dft", "known_error": "On alloys and other crystals with few anions or none in our tests, it missed measured formation enthalpies by 0.05 eV per atom and volumes by 1.5% on average. Its competing phases and elements may have used any of our builds. Put on one zero, their energies agreed within 0.13 meV per atom in nine of ten, but about one magnetic run in fifty ended in another state."}, "notes": ["The hull is built from a list of measured and predicted phases of these elements, in the same method. Most of those were relaxed by a learned potential and then loosely by DFT, which in a few left the potential's cell as it was.", "In our tests the cohesive energies of 22 transition metals missed by 0.4 eV per atom on average, and a compound carries its elements' errors in proportion.", "The states at the Fermi level are averaged over about 0.1 eV.", "A label such as Ba1 counts that element's sites, in the structure's order.", "The formation energy is relative to bcc Ba, ferromagnetic fcc Ni and fcc Al.", "Our list of phases has no other structure of this formula, so none was compared."], "caution": "Some of these results are doubtful; see the notes after them.", "values": {"formation_energy_eV_per_atom": -0.064, "energy_above_hull_meV_per_atom": 221, "cohesive_energy_eV_per_atom": 3.89, "band_gap_eV": 0.0, "states_at_fermi_level_per_eV_per_atom": 0.57, "unenhanced_sommerfeld_coefficient_mJ_per_K2_per_mol_of_atoms": 1.35, "density_g_per_cm3": 6.47, "volume_Å3_per_atom": 18.77, "magnetic_order": "none", "dimensions_of_bonding": 3, "is_polar": false, "nearest_neighbours_Å": {"Ni–Ni": 2.36, "Ni–Al": 2.4, "Ba–Ni": 3.14, "Ba–Ba": 3.36}, "neighbours": {"Ba1": "2 Ba at 3.36 Å, 12 Ni at 3.41 Å and 6 Al at 3.46 Å", "Ba2": "12 Ni (3 at 3.14, 3 at 3.45 and 6 at 3.47 Å) and 4 Ba (1 at 3.36 and 3 at 3.49 Å)", "Ni1": "6 Ni at 2.46 Å and 6 Ba at 3.45 Å [icosahedron]", "Ni2": "3 Ni (2 at 2.36 and 1 at 2.46 Å), 2 Al at 2.40 and 2.45 Å and 5 Ba (1 at 3.14, 2 at 3.41 and 2 at 3.47 Å) [1 more Ni at 3.31 Å]", "Al": "6 Ni (3 at 2.40 and 3 at 2.45 Å) and 4 Ba (3 at 3.46 and 1 at 3.55 Å)"}, "shortest_distances_of_other_pairs_Å": {"Al–Al": 3.54}, "lowest_mixture_of_other_formulas": [{"formula": "Ni3Al", "space_group": "Pm-3m", "share_of_atoms": 0.667, "formation_energy_eV_per_atom": -0.424, "structure_is_from": "the Materials Project"}, {"formula": "Ba", "share_of_atoms": 0.194}, {"formula": "Ba2Ni3", "space_group": "P-3m1", "share_of_atoms": 0.139, "formation_energy_eV_per_atom": -0.018, "structure_is_from": "OQMD"}], "energy_above_that_mixture_meV_per_atom": 221}, "structure": {"cell": {"a": 5.954, "c": 22.002}, "sites": [["Ba", "3a", 0, 0, 0], ["Ba", "6c", 0, 0, 0.1529], ["Ni", "3b", 0, 0, 0.5], ["Ni", "18h", 0.1323, 0.8677, 0.4069], ["Al", "6c", 0, 0, 0.3143]], "relaxed_in": "r²SCAN", "before_relaxation": {"source": "a guess, made by putting other elements into a structure that a learned potential had relaxed, and scaling its cell", "space_group": "R-3m", "cell": {"a": 5.58, "c": 23.109}, "sites": [["Ba", "3a", 0, 0, 0], ["Ba", "6c", 0, 0, 0.1444], ["Ni", "3b", 0, 0, 0.5], ["Ni", "18h", 0.1636, 0.8364, 0.3959], ["Al", "6c", 0, 0, 0.329]]}}, "notes_on_the_results": {"notes": ["DFT reaches this structure both by itself and after a learned potential has taken the relaxation's first steps. No distortion of lower symmetry was looked for, except any that an order of spins or orbitals brings, so the crystal may be unstable against one.", "The crystal's relaxation moved far from the starting structure.", "No lower state came from starting with parallel or opposed spins."]}, "run_times": {"relaxation_and_ground_state": ["The learned potential PET-OMat, first guess at the structure, which DFT may not use (12 atoms): 9 s on 4 vCPUs (AMD EPYC).", "r²SCAN single point, 9 runs (12 atoms): from 9 s (196 k-points, light settings) to 51 s (196 k-points, spin-polarised, light settings) on 4 vCPUs (AMD EPYC), summing to 3.1 min.", "r²SCAN single point, 3 runs (spin-polarised, light settings): from 13 s to 37 s (both of those: 12 atoms, 196 k-points) on 16 vCPUs (AMD EPYC), summing to 68 s.", "r²SCAN relaxation, 4 runs (12 atoms, 196 k-points): from 8 s (2 steps) to 18 s (11 steps) on 16 vCPUs (AMD EPYC), summing to 50 s.", "r²SCAN relaxation (12 atoms, 108 k-points, 6 steps): 19 s on 4 vCPUs (AMD EPYC).", "r²SCAN single point with band energies (12 atoms, 245 k-points, bands at 151 k-points): 27 s on 16 vCPUs (AMD EPYC).", "Together these used 53 vCPU-minutes."]}}